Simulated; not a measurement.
{"step": "Me-amd* → CH3NC(CH3)NCH2* + H*", "abbreviations": {"Me-amd": "N,N'-dimethylacetamidinate, C4H9N2"}, "face": "NiSi(111)", "about": "Part of a network of reactions for the thermal atomic layer deposition of NiSi on itself. The slab was cut from the crystal at rev-vdW-DF2's lattice (a = 5.156, b = 3.364, c = 5.600 Å), and is 8.2 Å thick, with its lowest 57% of atoms held and Ni and Si outermost. In rev-vdW-DF2 it had the lowest surface energy, by only 1 to 3%, of 39 endings of 9 low-index faces that aren't polar, each in its smallest cell, at chemical potentials midway between those of the film's equilibria with its two neighbouring solids. In rev-vdW-DF2's tests of this slab with Cl, CO and an adatom, a finer k-mesh than the energies' moved an energy of adsorption by up to 0.01 eV (0.8%), a wider cell (where the site was the same) by 0.009 eV (0.7%), and more held layers by 0.03 eV (2.3%), where the percentages are of those energies' mean size.", "method": "Plane-wave PAW DFT in our DFT code. rev-vdW-DF2 made the structures and vibrations, from starts that learned potentials proposed, and r²SCAN+rVV10, optB88-vdW and RPBE are single points on those structures. optB88-vdW is close kin to rev-vdW-DF2, so their agreement shows little, and RPBE has no dispersion, so it binds large fragments too weakly. A star marks what is adsorbed. Each fragment is alone in its cell on a clean face, where a film that grows is crowded and rough. Energies are electronic, with no zero-point energy unless they say so. The slab is Ni42Si48, with its lowest 51 atoms held, in a cell of 1.16 nm² by 25 Å, with a dipole correction. Its k-mesh is 2×2 shifted for structures and 3×3 shifted for energies, which are extrapolated from a Gaussian smearing of 0.2 eV. Each energy had a search for lower electronic states. rev-vdW-DF2's also tested for a magnet, and the other methods have spin only where it found one. Wavenumbers are with the slab held still, so by the reduced mass the stretch of a bond to one of its atoms is too low, by up to about half where that atom is much the lighter. Reactants and products are each at their lowest found, and apart, from runs that aren't among those timed here. Atoms count as bonded within 1.22 times the sum of their covalent radii plus 0.1 Å, and hollows of different stacking aren't told apart.", "search": "The learned potential PET-MAD began 18 scans and 40 guesses with the bonds half made, and refined the lowest, which it also tried at 24 other places. Another learned potential climbed from 32 copies of the lowest tops. DFT tried 2 of the lowest paths, and a lower one may exist. Moves between sites and conformers are taken to be faster than the step. One calculator jumped between all these structures, which is the likely cause of any warning on its trajectory's energy.", "known_errors": ["Against 15 barriers of small molecules on Ru, Rh, Ir and NiAl, derived from measurements (three are those of functionals that match molecular beams, one of them RPBE), the mean absolute error was 0.41 eV (46% of the mean size) in rev-vdW-DF2, 0.50 (55%) in r²SCAN+rVV10, 0.35 (39%) in optB88-vdW and 0.16 (18%) in RPBE. On average rev-vdW-DF2 put the 7 from the gas 0.56 eV (77%) too low, the 5 splittings on the surface 0.29 eV (31%) too low and the 3 recombinations 0.28 eV (22%) too high. In rev-vdW-DF2, 29 differences between them of over 0.2 eV (0.87 on average) were 58% off, and 86% had the right sign. So rev-vdW-DF2 missed our pass mark (0.2 eV and 25%, with differences under 50% off and 85% right in sign). RPBE met it. Trends between faces are barely tested. No measured case had a halogen, a precursor or a large ligand, or was on Mo or a silicide.", "A random 162 steps were searched again on PET-MAD alone, about three times as hard and from another seed. In rev-vdW-DF2 its top was over 0.1 eV lower (about 14% of a typical barrier) in 24, and that much higher in 11. Only 10 of the lower ones were converged saddles that lead to the products, and those were at most 0.5 eV lower.", "As a test of the program alone, VASP made r²SCAN+rVV10 single points on the same structures for 1099 steps of smaller fragments without spin. Its barriers differed from our DFT code's by a mean 0.004 eV (0.6% of their mean size), and by at most 0.03."], "outcome": "The top is a saddle that was converged on DFT's forces, with a negative curvature along its mode. DFT relaxations from its two sides gave the structures before and after it. Those could stop at 0.05 eV/Å, so either may be a shelf and no true minimum.", "top_above_the_reactants_eV": {"rev-vdW-DF2": 1.38, "r²SCAN+rVV10": 1.45, "optB88-vdW": 1.37, "RPBE": 1.58, "range": "0.21 eV, 15% of their mean size (0.08 eV without RPBE)"}, "reaction_energy_eV": {"rev-vdW-DF2": -0.11, "r²SCAN+rVV10": -0.18, "optB88-vdW": -0.12, "RPBE": -0.03, "range": "0.15 eV, 136% of their mean size (0.07 eV without RPBE)", "signs": "too near zero to tell"}, "rates": {"about": "By transition-state theory, at kT/h over the highest in free energy of the top and the two sides, with no tunnelling, diffusion or count of equivalent paths. Where two fragments meet, a constant is per site, and is to be multiplied by both coverages. The adsorbate's atoms vibrate harmonically on a rigid slab, with imaginary modes and those under 50 cm⁻¹ raised to that, which understates the entropy of what is loosely bound.", "°C": [200, 300, 400], "forward": {"rev-vdW-DF2_zero_point_change_to_the_top_eV": -0.22, "rev-vdW-DF2_prefactor_over_the_top_at_300_°C_per_s": "2.9e+12", "log10_rate_constant_per_s": {"rev-vdW-DF2": [0.0, 2.3, 3.9], "r²SCAN+rVV10": [-0.8, 1.6, 3.3], "optB88-vdW": [0.1, 2.3, 3.9], "RPBE": [-2.1, 0.5, 2.3], "range": [2.2, 1.8, 1.6], "range_without_RPBE": [0.9, 0.7, 0.6]}}, "backward": {"rev-vdW-DF2_zero_point_change_to_the_top_eV": -0.09, "rev-vdW-DF2_prefactor_over_the_top_at_300_°C_per_s": "9.3e+12", "log10_rate_constant_per_s": {"rev-vdW-DF2": [-2.0, 0.7, 2.6], "r²SCAN+rVV10": [-3.5, -0.5, 1.5], "optB88-vdW": [-2.1, 0.6, 2.5], "RPBE": [-3.3, -0.4, 1.6], "range": [1.5, 1.2, 1.1], "range_without_RPBE": [1.5, 1.2, 1.1]}}}, "in_rev-vdW-DF2": {"apart": {"Me-amd*": "N to 1 Si (×2)", "CH3NC(CH3)NCH2*": "C to 1 Si; N to 1 Si (×2)", "H*": "H to 1 Si"}, "along_the_path": {"before": {"eV_against_the_top_on_the_structures_mesh": -1.34, "parting_C1–H4_Å": 1.11, "bonded": "N to 1 Si (×2); C to 1 Si"}, "top": {"eV_against_the_top_on_the_structures_mesh": 0.0, "parting_C1–H4_Å": 2.92, "bonded": "H to 1 Si; N to 1 Si (×2); C to 1 Si"}, "after": {"eV_against_the_top_on_the_structures_mesh": -0.5, "parting_C1–H4_Å": 4.08, "bonded": "H to 1 Ni and 1 Si; N to 1 Si (×2); C to 1 Si"}}, "at_the_top": {"bonds_to_the_slab_Å": {"H4–Si(s)": [1.54], "N5–Si(s)": [1.9], "C6–Si(s)": [2.01], "N11–Si(s)": [1.76]}, "own_bonds_Å": {"C1–N5": 1.29, "N5–C6": 1.52, "C6–C7": 1.52, "C6–N11": 1.45, "N11–C12": 1.46}, "bader_charge_e": -2.08, "bader_charges_e": {"C1": 0.6, "N5": -1.37, "C6": 0.07, "C7": 0.01, "N11": -1.38, "C12": 0.34}, "work_function_eV": {"clean": 4.92, "with_it": 3.81}, "largest_move_of_a_slab_atom_Å": 0.35, "wavenumbers_cm-1": "496i 73 95 143 160 175 247 270 290 309 343 367 377 462 555 563 583 666 739 857 925 1032 1040 1078 1093 1123 1170 1208 1347 1383 1402 1423 1426 1443 1454 1532 1790 2885 2926 2952 2994 3002 3003 3019 3118", "structure_Å": "C1 0.00 0.00 2.38; H2 -0.42 0.36 3.32; H3 0.16 -1.07 2.22; H4 -2.09 -1.31 0.81; N5 0.31 0.82 1.43; C6 0.14 2.33 1.51; C7 -0.74 2.75 2.68; H8 -0.86 3.84 2.63; H9 -1.73 2.29 2.60; H10 -0.30 2.50 3.66; N11 1.46 2.94 1.53; C12 2.21 2.90 2.78; H13 3.22 3.28 2.60; H14 2.30 1.87 3.18; H15 1.74 3.53 3.55; Si(s) -2.06 -0.45 -0.47; Si(s) 0.89 0.27 -0.30; Si(s) -0.81 2.65 -0.23; Si(s) 2.26 3.17 -0.02"}}, "run_times": ["a search for a fragment's poses with the learned potential PET-MAD (105 atoms): 678 s on 16 vCPUs (AMD EPYC).", "a search for a step's saddles with the learned potential PET-MAD (105 atoms): 1,289 s on 16 vCPUs (AMD EPYC).", "rev-vdW-DF2 search for a saddle and its ends in our DFT code, with the learned potential PET-MAD choosing the steps (105 atoms): 2,275 s on 16 vCPUs (AMD EPYC).", "rev-vdW-DF2 relaxation of a slab in our DFT code (90 atoms): 40 s on 16 vCPUs (AMD EPYC).", "rev-vdW-DF2 single point on a slab in our DFT code, with a search for lower electronic states, 3 runs (90 to 105 atoms): 27 to 862 s each on 16 vCPUs (AMD EPYC, Intel Xeon).", "r²SCAN+rVV10 single point on a slab in our DFT code, with a search for lower electronic states, 2 runs (90 to 105 atoms): 126 to 156 s each on 16 vCPUs (AMD EPYC).", "optB88-vdW single point on a slab in our DFT code, with a search for lower electronic states, 2 runs (90 to 105 atoms): 44 to 52 s each on 16 vCPUs (AMD EPYC).", "RPBE single point on a slab in our DFT code, with a search for lower electronic states, 2 runs (90 to 105 atoms): 29 to 165 s each on 16 vCPUs (AMD EPYC, Intel Xeon).", "searches for saddles and their ends with a learned potential, and not DFT (105 atoms): 23 s on one shared H100.", "rev-vdW-DF2 force constants of an adsorbate by finite differences in our DFT code, 3 runs (105 atoms): 501 to 1,595 s each on 16 vCPUs (AMD EPYC, Intel Xeon)."]}